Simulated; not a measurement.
{"formula": "Pb2(C2O4)Cl2", "space_group": "C2/m", "property": "band gap", "method": {"name": "HSE06, without phonons or spin–orbit coupling, but for the values that name the coupling", "program": "dft", "known_error": "In our tests on ten halides of Tl or Pb, HSE06 without spin–orbit coupling missed the measured gap by 0.3 eV on average, either way."}, "notes": ["HSE06's band edges were sought on its k-mesh, at points where the ground state's bands lie at or near their edges, and where its own levels pointed to a narrower gap. So a place that symmetry doesn't fix is usually taken from those bands, and is only rough.", "The change that spin–orbit coupling makes to the gap is from HSE06 made self-consistent with it.", "In our tests on five halides of Tl or Pb, HSE06's gap with the coupling was 0.4 to 1.0 eV narrower than the measured one.", "Coordinates of k are in the reciprocal axes of the conventional cell."], "structure": {"cell": {"a": 5.933, "b": 5.902, "c": 9.474, "beta": 95.64}, "sites": [["Pb", "4i", 0.2332, 0, 0.2758], ["C", "4g", 0, 0.3686, 0], ["O", "8j", 0.057, 0.2708, 0.8914], ["Cl", "4i", 0.2718, 0, 0.6164]], "relaxed_in": "r²SCAN", "starting_structure": "a calculated one from the Materials Project"}, "values": {"band_gap_eV": 4.29, "gap_type": "indirect", "valence_top_at": "near k = (0.47, 0.43, 0.33)", "conduction_bottom_at": "near k = (0.17, 0, −0.44)", "least_direct_gap_eV": 4.37, "least_direct_gap_at": "near k = (0.47, 0.43, 0.33)", "band_gap_with_spin_orbit_eV": 4.1, "gap_type_with_spin_orbit": "direct, or nearly so", "least_direct_gap_with_spin_orbit_eV": 4.1}, "ground_state": {"method": "r²SCAN", "program": "dft", "energy_above_hull_meV_per_atom": 49, "band_gap_eV": 3.27, "band_gap_with_spin_orbit_eV": 3.18, "magnetic_order": "none"}, "run_times": {"this_property": ["HSE06 single point with band energies, 2 runs (10 atoms): 12 s (30 k-points, bands at 4 k-points) and 13 s (36 k-points, bands at 7 k-points) on 16 vCPUs (AMD EPYC).", "HSE06+SOC single point with band energies (10 atoms, 30 k-points, bands at 4 k-points): 3.3 min on 16 vCPUs (Intel Xeon).", "Together these used 60 vCPU-minutes."]}}